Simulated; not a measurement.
{"step": "Ir(EtCp)(CO)2* + O* → Ir(CO)2* + cyclo[C(CH2CH3)(O)CHCHCHCH]*", "covered_by": "O*, 12 in the cell, or 7.4 a nm²", "abbreviations": {"EtCp": "ethylcyclopentadienyl, C7H9"}, "face": "Ir(111)", "about": "Part of a network of reactions for the thermal atomic layer deposition of Ir on itself. The slab was cut from the crystal at rev-vdW-DF2's lattice (a = 3.859 Å), and is 11.1 Å thick, with its lowest 67% of atoms held. In rev-vdW-DF2's tests of this slab with Cl, CO and an adatom, a finer k-mesh than the energies' moved an energy of adsorption by up to 0.02 eV (1.0%), a wider cell (where the site was the same) by 0.05 eV (2.3%), and more held layers by 0.06 eV (2.9%), where the percentages are of those energies' mean size.", "method": "Plane-wave PAW DFT in our DFT code. rev-vdW-DF2 made the structures and vibrations, from starts that learned potentials proposed, and r²SCAN+rVV10, optB88-vdW and RPBE are single points on those structures. optB88-vdW is close kin to rev-vdW-DF2, so their agreement shows little. RPBE has no dispersion, so it binds large fragments too weakly, to the slab and to each other. A star marks what is adsorbed. Energies are electronic, with no zero-point energy unless they say so. PET-MAD ran with D3 dispersion. The slab is Ir150, with its lowest 100 atoms held, in a cell of 1.61 nm² by 30 Å, with a dipole correction. Its k-mesh is 2×2 shifted for structures and 3×3 shifted for energies, which are extrapolated from a Gaussian smearing of 0.2 eV. Each energy had a search for lower electronic states. rev-vdW-DF2's also tested for a magnet, and the other methods have spin only where it found one. In a bond or a structure the slab's atoms are marked (s) and the layer's (l), and z is from the slab's highest atom under the layer alone. Atoms count as bonded within 1.22 times the sum of their covalent radii plus 0.1 Å, and hollows of different stacking aren't told apart. Wavenumbers are with the slab held still, so by the reduced mass the stretch of a bond to one of its atoms is too low, by up to about half where that atom is much the lighter. The layer is held still too, so the stretch of a heavy atom's bond to one of its light atoms can be several times too low. The layer's copies are spectators, and whatever the equation names is added to them. Every structure has that same count, which stay whole on the slab but are arranged anew, and its energy is taken against the layer alone, as its own search arranged it, which needn't be the lowest way. What is added can squeeze the spectators into the rest of a small cell, which can cost more than on a wide face at this coverage. Only a metal atom that is added, bare or in a complex, may bond to spectators, and not if one of its ligands is their like. Any other bond to one counts as another species, and so as another step. Whether such a layer would form, or last at a process's temperature, isn't tested here. Each reactant and product is at its lowest found, in a cell of its own with the whole layer. But Ir(EtCp)(CO)2* was sought by landing the free molecule, so a lower form may lie behind a barrier. A path may pass through such a form, and the values still count from the given one.", "the_layer_alone_in_rev-vdW-DF2": {"copies_by_their_bonds": {"O to 3 Ir": 12}}, "search": "The learned potential PET-MAD began 64 scans, tried tops in 96 further arrangements of the spectators, and refined the lowest. DFT tried 3 of its lowest paths, and a lower one may exist. Moves between sites, of the spectators too, are taken to be faster than the step.", "known_errors": ["Against 15 barriers of small molecules on Ru, Rh, Ir and NiAl, derived from measurements (three are those of functionals that match molecular beams, one of them RPBE), the mean absolute error was 0.41 eV (46% of the mean size) in rev-vdW-DF2, 0.50 (55%) in r²SCAN+rVV10, 0.35 (39%) in optB88-vdW and 0.16 (18%) in RPBE. On average rev-vdW-DF2 put the 7 from the gas 0.56 eV (77%) too low, the 5 splittings on the surface 0.29 eV (31%) too low and the 3 recombinations 0.28 eV (22%) too high. In rev-vdW-DF2, 29 differences between them of over 0.2 eV (0.87 on average) were 58% off, and 86% had the right sign. So rev-vdW-DF2 missed our pass mark (0.2 eV and 25%, with differences under 50% off and 85% right in sign). RPBE met it. Trends between faces are barely tested. No measured case had a halogen, a precursor or a large ligand, or was on Mo or a silicide.", "In all 26 whole reactions that were checked against tabulated enthalpies (of metal halides, carbonyls and RuO₄), all four methods put the way from the gaseous precursor to the film too far uphill, by a mean 1.6 to 1.9 eV a molecule (47% to 57% of the mean size). Their spread doesn't show this error, and how it's shared among the steps is unknown.", "That check is of clean faces. Among spectators only two values were checked, water's binding among O on Ru and CO's barrier to burning among O on Rh (with 0.44 of a layer, against the measured 0.5), and the mean absolute error was 0.18 eV (20% of the mean size) in rev-vdW-DF2, 0.33 (37%) in r²SCAN+rVV10, 0.18 (21%) in optB88-vdW and 0.27 (30%) in RPBE. These are too few for a pass.", "A lower arrangement may exist. A fragment that is no step's reactant has seldom had such a start.", "Of 161 random states and tops on covered faces, a search twice as long from another seed found one lower by over 0.1 eV for 29 (18%), by 1.12 eV at most, and only a higher one for 25. It found one for 1 of the 2 that had none.", "In 14 random cases with no spin in the narrower cells, VASP's r²SCAN+rVV10 gave the saddles' heights over their two ends within 0.008 eV of this program's on average (1.0% of their mean size), and 0.04 eV at worst."], "outcome": "The top is a saddle that was converged on DFT's forces, with a negative curvature along its mode. DFT relaxations from its two sides gave the structures before and after it. Those could stop at 0.05 eV/Å, so either may be a shelf and no true minimum. It's the highest point of a path of several stages, not all of which DFT followed.", "top_above_the_reactants_eV": {"covered": {"rev-vdW-DF2": 1.62, "r²SCAN+rVV10": 1.57, "optB88-vdW": 1.61, "RPBE": 1.85, "range": "0.28 eV, 17% of their mean size (0.05 eV without RPBE)"}, "clean": {"rev-vdW-DF2": 1.5, "r²SCAN+rVV10": 1.51, "optB88-vdW": 1.57, "RPBE": 1.48}}, "rates": {"about": "By transition-state theory, at kT/h over the highest in free energy of the top and the two sides, with no tunnelling, diffusion or count of equivalent paths. Where two fragments meet, a constant is per site, and is to be multiplied by both coverages. The adsorbate's atoms vibrate harmonically on a rigid slab, with imaginary modes and those under 50 cm⁻¹ raised to that, which understates the entropy of what is loosely bound. They leave out the layer's own vibrations and the entropy of its arrangements. The products apart have no energy here, so no rise to them is counted.", "°C": [200, 300, 400], "forward": {"rev-vdW-DF2_zero_point_change_to_the_top_eV": -0.07, "rev-vdW-DF2_prefactor_over_the_top_at_300_°C_per_s": "1.8e+13", "log10_rate_constant_per_s": {"rev-vdW-DF2": [-3.3, -0.4, 1.7], "r²SCAN+rVV10": [-2.8, 0.0, 2.0], "optB88-vdW": [-3.2, -0.3, 1.7], "RPBE": [-5.8, -2.4, -0.1], "range": [3.0, 2.4, 2.1], "range_without_RPBE": [0.5, 0.4, 0.3]}}}, "in_rev-vdW-DF2": {"apart": {"Ir(EtCp)(CO)2*": "Ir to 3 Ir; C to 1 Ir (×4)", "O*": "O to 3 Ir"}, "along_the_path": {"before": {"eV_against_the_top_on_the_structures_mesh": -0.35, "parting_Ir1–C12_Å": 2.36, "forming_C9–O22_Å": 2.4, "bonded": "Ir to 3 Ir; C to 1 Ir (×4); O to 3 Ir"}, "top": {"eV_against_the_top_on_the_structures_mesh": 0.0, "parting_Ir1–C12_Å": 2.34, "forming_C9–O22_Å": 2.01, "bonded": "Ir to 3 Ir; C to 1 Ir (×5); O to 3 Ir"}, "after": {"eV_against_the_top_on_the_structures_mesh": -1.33, "parting_Ir1–C12_Å": 2.62, "forming_C9–O22_Å": 1.41, "bonded": "Ir to 3 Ir; C to 1 Ir (×5); O to 1 Ir"}}, "at_the_top": {"bonds_to_the_slab_Å": {"Ir1–Ir(s)": [2.54, 2.71, 2.87], "C10–Ir(s)": [2.19], "C12–Ir(s)": [2.15], "C14–Ir(s)": [2.17], "C16–Ir(s)": [2.37], "C20–Ir(s)": [2.04], "O22–Ir(s)": [1.99, 2.11, 2.12]}, "own_bonds_Å": {"C2–C6": 1.53, "C6–C9": 1.49, "C9–C10": 1.48, "Ir1–C12": 2.34, "C10–C12": 1.52, "Ir1–H13": 1.9, "C12–H13": 1.19, "C12–C14": 1.5, "C9–C16": 1.45, "C14–C16": 1.43, "Ir1–C18": 1.85, "C18–O19": 1.16, "Ir1–C20": 2.01, "C20–O21": 1.18}, "bader_charge_e": -0.62, "bader_charges_e": {"Ir1": 0.37, "C2": 0.03, "C6": 0.07, "C9": 0.09, "C10": -0.08, "C12": -0.16, "C14": -0.07, "C16": -0.08, "C18": 0.94, "O19": -1.09, "C20": 0.85, "O21": -1.06, "O22": -0.8}, "work_function_eV": {"the_layer_alone": 6.26, "with_it": 5.41}, "wavenumbers_cm-1": "273i 44 53 67 72 79 84 89 125 135 182 190 236 239 270 274 354 378 385 411 435 452 469 476 498 522 529 561 578 645 743 755 813 856 866 907 925 941 964 1017 1031 1048 1104 1131 1198 1219 1234 1276 1317 1331 1364 1370 1400 1445 1449 1804 1990 2078 2874 2957 2965 3025 3034 3040 3073 3116", "to_the_nearest_spectators_Å": ["H17–O(l) 2.76", "O22–O(l) 2.85", "O22–O(l) 2.87"], "structure_Å": "Ir1 0.00 0.00 2.07; C2 1.01 6.78 3.90; H3 1.50 7.28 4.74; H4 -0.08 6.79 4.10; H5 1.20 7.37 3.00; C6 1.55 5.36 3.75; H7 2.65 5.37 3.62; H8 1.37 4.79 4.69; C9 0.95 4.54 2.66; C10 1.54 3.29 2.14; H11 2.48 2.95 2.59; C12 0.40 2.30 2.02; H13 0.46 1.61 2.98; C14 -0.84 3.15 2.08; H15 -1.79 2.73 2.40; C16 -0.47 4.51 2.36; H17 -1.17 5.26 2.71; C18 -0.75 -1.16 3.31; O19 -1.24 -1.90 4.06; C20 1.85 -0.76 2.05; O21 2.60 -1.09 2.91; O22 1.72 5.65 1.18; Ir(s) -0.90 -0.79 -0.17; Ir(s) 1.86 -0.71 0.01; Ir(s) 0.47 1.64 -0.03; Ir(s) 1.87 3.87 0.06; Ir(s) -0.88 4.00 0.08; Ir(s) 0.43 6.41 -0.14; Ir(s) 3.26 6.40 -0.06; O(l) -3.50 5.56 1.26; O(l) 4.56 5.58 1.25; O(l) 3.30 8.04 1.22"}}, "notes": ["Some of the clean face's values are from a cell of another width."], "doubts": ["Some of these results are doubtful; see the notes after them."], "notes_on_the_results": {"doubts": ["Ir(EtCp)(CO)2* on the clean face has a ring that lies on the slab, and holds its Ir by only one carbon, so it's well on the way to splitting.", "Past the top the new bond has formed, but the products are still joined. DFT didn't follow the rest of the way, so the barrier may be too low.", "On the clean face, past the top the new bond has formed, but the products are still joined. DFT didn't follow the rest of the way, so the barrier may be too low."]}, "run_times": ["a search for a fragment's layers with the learned potential PET-MAD (179 atoms): 2,130 s on 16 vCPUs (AMD EPYC).", "anneals by molecular dynamics, and relaxations with a learned potential, and not DFT (162 atoms): 146 s on one shared H100.", "relaxations with a learned potential, and not DFT (162 atoms): 1 s on one shared H100.", "rev-vdW-DF2 relaxation of a slab in our DFT code, 4 runs (162 atoms): 179 to 242 s each on 16 vCPUs (AMD EPYC).", "a run of our DFT code that needed more memory, 3 runs (162 to 184 atoms): 199 to 1,375 s each on 16 vCPUs (AMD EPYC, Intel Xeon).", "rev-vdW-DF2 single point on a slab in our DFT code, with a search for lower electronic states, 3 runs (162 to 184 atoms): 805 to 3,137 s each on 32 vCPUs (Intel Xeon).", "a search for a fragment's poses with the learned potential PET-MAD (171 atoms): 3,372 s on 16 vCPUs (AMD EPYC).", "a search for a step's saddles with the learned potential PET-MAD, 2 runs (172 to 184 atoms): 7,369 to 8,780 s each on 16 vCPUs (AMD EPYC, Intel Xeon).", "a search for a fragment's poses among spectators with the learned potential PET-MAD (183 atoms): 2,201 s on 16 vCPUs (Intel Xeon).", "rev-vdW-DF2 search for a saddle and its ends in our DFT code, with the learned potential PET-MAD choosing the steps (184 atoms): 7,450 s on 16 vCPUs (Intel Xeon).", "r²SCAN+rVV10 single point on a slab in our DFT code, with a search for lower electronic states, 2 runs (162 to 184 atoms): 582 to 978 s each on 16 vCPUs (AMD EPYC, Intel Xeon).", "optB88-vdW single point on a slab in our DFT code, with a search for lower electronic states, 2 runs (162 to 184 atoms): 315 to 320 s each on 16 vCPUs (AMD EPYC, Intel Xeon).", "RPBE single point on a slab in our DFT code, with a search for lower electronic states, 2 runs (162 to 184 atoms): 204 to 309 s each on 16 vCPUs (Intel Xeon).", "rev-vdW-DF2 single point on a slab in our DFT code, with a search for lower electronic states (162 atoms): 308 s on 16 vCPUs (Intel Xeon).", "rev-vdW-DF2 force constants of an adsorbate by finite differences in our DFT code, 4 runs (184 atoms): 3,116 to 8,818 s each on 16 vCPUs (Intel Xeon)."]}